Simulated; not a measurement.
{"material": "amorphous Zr₀.₈B₀.₂O₁.₆₃N₀.₁₈ on monolayer MoS₂", "family": "amorphous insulators on monolayer channels", "design": {"channel": "MoS2", "host": "Zr", "guest": "B", "share": 0.2, "nitrogen": 0.1}, "what": "one cell of amorphous Zr₀.₈B₀.₂O₁.₆₃N₀.₁₈", "formula": "Zr30B7N7O60", "method": "Quenched from the melt with the learned potential PET-MAD, which also gave the vibrations, and relaxed with its cell in r²SCAN (our DFT code). The gap with vibrations is from one snapshot, so its difference from the gap at rest is noisy. A gap is at Γ. It passes over one filled level for every 20 anions, and up to as many empty ones that are spread over fewer than ten atoms. The optical permittivity is from r²SCAN in VASP.", "check_against_measurements": {"summary": "This method failed its check, against 20 barriers for holes by photoemission on MoS₂ and WS₂ of one or more layers. A change of insulator was 1.31 eV off (root mean square), where 0.5 was allowed and predicting no change gives 1.28. The values were 1.0 eV off, and the worst, one each of TiO₂ and ZnO, 2.5 eV. Three changes of channel on silica were 0.95 eV off, against 0.57. Six conduction edges by internal photoemission were from 0.4 eV too low to 1.4 eV too high. These figures are from before hydrogen was tethered to the anions in the melt. The channel's gap, which the barrier for electrons subtracts, is unchecked, as are the density, the permittivity and the bonds.", "properties": {}}, "caveats": ["By our own rule, a cell is partly crystallised if its cations' strongest Bragg peak is over half a perfect crystal's. Glassy ones have 0.15 to 0.4 of it, and some lie between.", "The hybrid's gaps of these glasses can miss those of real films by about 2 eV either way. Silica's is 9.9 eV against a measured 8.9 (Afanas'ev and Stesmans, 2000)."], "quench_ps": 14.1, "partly_crystallised": false, "density_g_cm3": 4.699, "optical_permittivity_zz": 4.425, "gap_ev": {"r2scan": 3.713, "hse06": 4.688, "dielectric_dependent_pbe0": 5.236, "dielectric_dependent_pbe0_with_vibrations": 5.102}, "cations": {"B": {"anions_around": 3.0, "median_bond_angstrom": 1.376}, "Zr": {"anions_around": 6.267, "median_bond_angstrom": 2.136}}, "largest_force_left_ev_angstrom": 0.051, "structure_from_learned_potential": {"lattice_angstrom": [[11.114, 0.0, 0.0], [0.0, 11.114, 0.0], [0.0, 0.0, 11.114]], "sites_fractional": [["O", 0.4032, 0.1584, 0.3016], ["O", 0.3543, 0.6157, 0.1278], ["O", 0.1063, 0.8958, 0.8441], ["O", 0.9975, 0.4907, 0.975], ["O", 0.0681, 0.9266, 0.5262], ["O", 0.798, 0.936, 0.3926], ["Zr", 0.4026, 0.5792, 0.3085], ["Zr", 0.0234, 0.0717, 0.9028], ["Zr", 0.6955, 0.5149, 0.3723], ["O", 0.8062, 0.1374, 0.5611], ["Zr", 0.363, 0.2945, 0.1061], ["O", 0.985, 0.1281, 0.3696], ["N", 0.3361, 0.725, 0.8958], ["Zr", 0.5848, 0.3249, 0.8921], ["Zr", 0.8713, 0.3758, 0.8709], ["O", 0.2145, 0.0804, 0.9296], ["Zr", 0.9348, 0.3067, 0.3487], ["O", 0.1586, 0.5708, 0.8556], ["O", 0.5808, 0.1376, 0.85], ["O", 0.9632, 0.5154, 0.7703], ["Zr", 0.3304, 0.5469, 0.9489], ["Zr", 0.0022, 0.099, 0.5561], ["Zr", 0.6701, 0.027, 0.4825], ["O", 0.3141, 0.8467, 0.6792], ["O", 0.6765, 0.5151, 0.5858], ["N", 0.2677, 0.1378, 0.1376], ["Zr", 0.4833, 0.5018, 0.6162], ["O", 0.9846, 0.2974, 0.1734], ["O", 0.4576, 0.6767, 0.6292], ["N", 0.3621, 0.7719, 0.3388], ["B", 0.0441, 0.5344, 0.8661], ["O", 0.9928, 0.2451, 0.8906], ["O", 0.5017, 0.4853, 0.4395], ["O", 0.3949, 0.1387, 0.7377], ["Zr", 0.8786, 0.8375, 0.9926], ["O", 0.7835, 0.6815, 0.3291], ["B", 0.103, 0.7307, 0.1327], ["N", 0.6535, 0.972, 0.6498], ["O", 0.0979, 0.6943, 0.6504], ["B", 0.1033, 0.3027, 0.613], ["O", 0.0038, 0.8793, 0.299], ["O", 0.5846, 0.1978, 0.4984], ["O", 0.5447, 0.7641, 0.0467], ["Zr", 0.0873, 0.5435, 0.5047], ["Zr", 0.9057, 0.7729, 0.4246], ["Zr", 0.3157, 0.3015, 0.7272], ["B", 0.4832, 0.0816, 0.8], ["O", 0.2307, 0.4186, 0.0594], ["O", 0.5171, 0.5081, 0.9432], ["O", 0.3372, 0.9526, 0.0392], ["Zr", 0.1759, 0.8538, 0.3611], ["O", 0.1544, 0.1954, 0.65], ["Zr", 0.6698, 0.7565, 0.1905], ["Zr", 0.7021, 0.3077, 0.5969], ["O", 0.8915, 0.7539, 0.8183], ["N", 0.763, 0.2687, 0.7649], ["O", 0.9862, 0.0129, 0.0717], ["O", 0.0813, 0.7006, 0.4122], ["O", 0.2706, 0.5782, 0.524], ["O", 0.5439, 0.356, 0.7132], ["O", 0.0649, 0.4406, 0.3484], ["O", 0.3596, 0.3949, 0.2637], ["Zr", 0.3848, 0.7971, 0.1331], ["B", 0.2679, 0.0579, 0.0389], ["O", 0.5415, 0.2723, 0.0761], ["O", 0.8527, 0.7953, 0.5972], ["O", 0.0285, 0.7656, 0.0443], ["Zr", 0.5148, 0.8466, 0.6671], ["O", 0.6415, 0.7367, 0.7593], ["B", 0.4682, 0.8446, 0.3626], ["Zr", 0.8166, 0.6294, 0.691], ["O", 0.3744, 0.3374, 0.5599], ["O", 0.1933, 0.8071, 0.1748], ["O", 0.7389, 0.5272, 0.8313], ["O", 0.1535, 0.4064, 0.648], ["O", 0.3806, 0.3179, 0.9098], ["O", 0.7825, 0.1642, 0.2484], ["Zr", 0.0055, 0.8487, 0.6985], ["O", 0.7612, 0.6944, 0.0343], ["N", 0.5708, 0.6117, 0.26], ["Zr", 0.0738, 0.4474, 0.1428], ["O", 0.7932, 0.3641, 0.4547], ["Zr", 0.4568, 0.2975, 0.4004], ["O", 0.7907, 0.8943, 0.15], ["O", 0.8077, 0.4369, 0.2438], ["O", 0.248, 0.0146, 0.3236], ["O", 0.5301, 0.8751, 0.256], ["O", 0.6013, 0.3523, 0.3033], ["Zr", 0.7069, 0.3022, 0.1696], ["Zr", 0.2687, 0.6623, 0.6938], ["Zr", 0.29, 0.8969, 0.8559], ["Zr", 0.627, 0.6511, 0.9168], ["O", 0.5152, 0.8885, 0.4703], ["B", 0.3041, 0.0987, 0.2571], ["O", 0.742, 0.3519, 0.9962], ["O", 0.3518, 0.4968, 0.754], ["O", 0.0932, 0.6198, 0.1807], ["O", 0.8294, 0.9961, 0.9081], ["O", 0.47, 0.9574, 0.8162], ["Zr", 0.9025, 0.0191, 0.234], ["O", 0.9067, 0.586, 0.5289], ["Zr", 0.7675, 0.0744, 0.755], ["N", 0.9533, 0.0352, 0.7207], ["O", 0.0054, 0.2958, 0.5388]]}, "structure_after_r2scan": {"lattice_angstrom": [[10.83, 0.175, 0.267], [0.175, 11.244, -0.237], [0.267, -0.237, 11.246]], "sites_fractional": [["O", 0.3782, 0.1505, 0.3387], ["O", 0.3653, 0.6264, 0.1176], ["O", 0.0805, 0.9043, 0.8697], ["O", 0.9846, 0.4931, 0.982], ["O", 0.0976, 0.9448, 0.5243], ["O", 0.7931, 0.9362, 0.3913], ["Zr", 0.4224, 0.5702, 0.2802], ["Zr", 0.0158, 0.0843, 0.9125], ["Zr", 0.7016, 0.5068, 0.3731], ["O", 0.8056, 0.1345, 0.5657], ["Zr", 0.347, 0.3014, 0.094], ["O", 0.9912, 0.1207, 0.3694], ["N", 0.341, 0.7229, 0.8811], ["Zr", 0.5759, 0.3248, 0.8859], ["Zr", 0.8636, 0.3843, 0.8619], ["O", 0.2125, 0.0859, 0.9444], ["Zr", 0.9485, 0.2958, 0.3401], ["O", 0.153, 0.5795, 0.8701], ["O", 0.5653, 0.1331, 0.8479], ["O", 0.9698, 0.5136, 0.7806], ["Zr", 0.3306, 0.5527, 0.9493], ["Zr", 0.0074, 0.106, 0.557], ["Zr", 0.6634, 0.0261, 0.4901], ["O", 0.2324, 0.8388, 0.6942], ["O", 0.6616, 0.4949, 0.5705], ["N", 0.29, 0.1346, 0.1443], ["Zr", 0.4723, 0.5088, 0.6046], ["O", 0.0258, 0.2925, 0.1727], ["O", 0.4465, 0.6834, 0.64], ["N", 0.3763, 0.7536, 0.3486], ["B", 0.0399, 0.5348, 0.8795], ["O", 0.9864, 0.2549, 0.8901], ["O", 0.4982, 0.4944, 0.4248], ["O", 0.3895, 0.144, 0.7267], ["Zr", 0.9001, 0.8467, 0.9877], ["O", 0.7656, 0.6814, 0.344], ["B", 0.0841, 0.7258, 0.1534], ["N", 0.6547, 0.9742, 0.6556], ["O", 0.0669, 0.6717, 0.662], ["B", 0.1043, 0.3073, 0.6069], ["O", 0.0119, 0.8777, 0.3103], ["O", 0.5856, 0.1993, 0.4927], ["O", 0.5455, 0.7691, 0.0525], ["Zr", 0.0904, 0.5407, 0.5033], ["Zr", 0.9049, 0.7672, 0.4178], ["Zr", 0.319, 0.3094, 0.7188], ["B", 0.4696, 0.0828, 0.7909], ["O", 0.2203, 0.4452, 0.0713], ["O", 0.5204, 0.5118, 0.9296], ["O", 0.3159, 0.939, 0.0444], ["Zr", 0.1859, 0.8466, 0.3734], ["O", 0.1574, 0.2035, 0.6443], ["Zr", 0.6812, 0.7406, 0.181], ["Zr", 0.6976, 0.3079, 0.5927], ["O", 0.9017, 0.7749, 0.8143], ["N", 0.7505, 0.2723, 0.7653], ["O", 0.9879, 0.0115, 0.0771], ["O", 0.0919, 0.7047, 0.43], ["O", 0.2702, 0.5756, 0.5391], ["O", 0.5282, 0.3543, 0.7074], ["O", 0.0671, 0.4426, 0.3487], ["O", 0.3658, 0.3883, 0.2539], ["Zr", 0.384, 0.8095, 0.1518], ["B", 0.267, 0.0558, 0.0474], ["O", 0.5341, 0.2798, 0.0699], ["O", 0.8801, 0.8082, 0.5909], ["O", 0.0439, 0.7619, 0.0484], ["Zr", 0.5297, 0.841, 0.6731], ["O", 0.6544, 0.7438, 0.7562], ["B", 0.4791, 0.8291, 0.3735], ["Zr", 0.854, 0.6464, 0.6968], ["O", 0.3725, 0.3466, 0.5499], ["O", 0.1919, 0.7717, 0.1968], ["O", 0.7454, 0.5391, 0.8103], ["O", 0.1481, 0.4116, 0.6435], ["O", 0.3691, 0.3292, 0.9068], ["O", 0.8042, 0.171, 0.2266], ["Zr", 0.0341, 0.8635, 0.6923], ["O", 0.7699, 0.6993, 0.014], ["N", 0.5969, 0.5815, 0.2271], ["Zr", 0.0484, 0.4622, 0.1517], ["O", 0.7964, 0.3538, 0.4427], ["Zr", 0.4548, 0.2972, 0.3922], ["O", 0.8058, 0.8784, 0.1543], ["O", 0.8286, 0.4276, 0.2325], ["O", 0.294, 0.969, 0.2816], ["O", 0.5431, 0.8612, 0.2683], ["O", 0.6111, 0.341, 0.3011], ["Zr", 0.7124, 0.305, 0.1574], ["Zr", 0.2471, 0.6539, 0.7068], ["Zr", 0.2728, 0.8886, 0.8669], ["Zr", 0.6283, 0.656, 0.9094], ["O", 0.519, 0.8783, 0.4811], ["B", 0.3199, 0.0841, 0.2559], ["O", 0.7314, 0.3702, 0.9898], ["O", 0.3452, 0.4978, 0.7538], ["O", 0.0237, 0.6377, 0.2105], ["O", 0.8297, 0.0143, 0.9149], ["O", 0.4441, 0.9594, 0.8012], ["Zr", 0.903, 0.0105, 0.2408], ["O", 0.9, 0.5847, 0.5222], ["Zr", 0.7677, 0.0788, 0.7583], ["N", 0.9625, 0.0425, 0.7217], ["O", 0.0096, 0.2966, 0.5311]]}, "run_times": ["r²SCAN and HSE06 on the channel in our DFT code, 2 runs (3 to 12 atoms): 8 to 30 s each on 16 vCPUs (AMD EPYC, Intel Xeon).", "melt, quench and vibrations of the glass with PET-MAD, 6 runs (104 atoms): 1,571 to 3,755 s each on 4 vCPUs (AMD EPYC).", "r²SCAN relaxation of the glass in our DFT code, 6 runs (104 atoms): 183 to 572 s each on 16 vCPUs (AMD EPYC).", "levels of the glass in our DFT code, once with HSE06 and twice with dielectric-dependent PBE0, 6 runs (104 atoms): 199 to 357 s each on 16 vCPUs (AMD EPYC, Intel Xeon).", "melt and quench of the film with PET-MAD, 16 runs (127 atoms): 1,242 to 2,470 s each on 4 vCPUs (AMD EPYC, Intel Xeon).", "relaxation of the sheet on the film with PET-MAD and D3, 16 runs (163 atoms): 419 to 796 s each on 4 vCPUs (AMD EPYC).", "r²SCAN+rVV10 relaxation of the stack in our DFT code, 16 runs (163 atoms): 75 to 118 s each on 16 vCPUs (AMD EPYC, Intel Xeon)."]}